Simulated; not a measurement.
{"material": "amorphous SiO₂/largely crystalline HfO₂ with an oxide layer of 50% Sn and 50% Sr", "family": "dipole layers between amorphous silica and largely crystalline hafnia", "design": {"dopant": "Sr", "codopant": "Sn", "share": 50}, "added_cations_1e14_per_cm2": {"Sn": 3.63, "Sr": 3.63}, "method": "Learned potentials made this structure. NEP89 quenched the two films, and PET-MAD relaxed them, and then, with every mass set to 25 u, melted the middle of the stack at 5000 K, held it at 3200 K for 4.5 ps, cooled it to 1400 K in 9 ps and then to 100 K, and relaxed it. r²SCAN at 500 eV (PAW, Γ point, dipole correction) then relaxed it for up to 12 steps, towards 0.12 eV/Å. Atoms tagged 0 stayed where the potentials put them, and those tagged 2 moved as one body. The undoped stacks' and crystalline oxides' values were calculated beforehand in the DFT code, with the same PAW files. A threshold shift is the vacuum step of a blank, which is the same stack with a layer of HfO₂, less this stack's.", "check_against_measurements": "This method missed its check: for six elements, differences between mean shifts were 0.32 V off, where 0.25 was allowed and predicting no change gives 0.44. That supports a large change's direction, and not its size. The other quantities are unchecked. No measured shift was compared for Sn. Measured with Sr alone, in other stacks: the most negative of five caps of unknown dose (Kirsch et al., Applied Physics Letters, 2008), whose shifts were 0.25 to 0.6 V in size (Sivasubramani et al., VLSI Symposium 2007).", "limits": "There is no silicon channel, gate metal or fixed charge, and the layer was put at the interface by hand. The potentials have no explicit long-range electrostatics. PET-MAD's energies favour large dipoles more than r²SCAN's do, so it probably exaggerates differences between layers. The slab's free faces can set its gap. The melt's height is fixed by an assumed volume for each oxide, which the added thickness mostly repeats.", "note": "This is one small glass. Its step scatters from glass to glass by 0.6 to 1.2 V, depending on the layer, so only the mean of many is a prediction. A state's shares are as the DFT code divides it among the atoms, and another division would give other shares.", "zero_of_the_shifts": "The blank only adds HfO₂ to HfO₂, which should shift nothing, yet its vacuum step lies 0.26 ± 0.05 V from that of the stack with no layer, for an unknown cause. So the zero of these shifts is unsure by about that much, and those from the blank were mostly more negative than the measured ones.", "threshold_shift_of_all_cells_V": {"mean": -0.624, "standard_error": 0.077, "cells": 123, "mean_from_the_stack_with_no_layer": -0.378}, "r2SCAN": {"vacuum_step_hafnia_less_silica_eV": -1.154, "slab_gap_eV": 3.609, "highest_filled_state_shares": {"O": 0.96, "Si": 0.0, "Hf": 0.04, "Sn": 0.0, "Sr": 0.0}, "lowest_empty_state_shares": {"O": 0.61, "Si": 0.04, "Hf": 0.04, "Sn": 0.26, "Sr": 0.05}, "threshold_shift_V": -0.769, "largest_force_left_eV_per_angstrom": 0.108, "dopants": {"Sn": {"effective_coordination_number": 5.11, "oxygen_bond_angstrom": 2.043, "share_of_its_oxygens_on_Si": 0.47, "share_of_its_oxygens_on_Hf": 0.47}, "Sr": {"effective_coordination_number": 5.18, "oxygen_bond_angstrom": 2.514, "share_of_its_oxygens_on_Si": 0.56, "share_of_its_oxygens_on_Hf": 0.39}}, "Si_O_Si_bridges": 42, "oxygens_on_one_Si": 12, "O_O_bonds": 0}, "structure_from_the_learned_potentials": {"cell_angstrom": [10.5, 10.5, 29.0], "elements": "O O O O O Si O Si O O O O Si O Si O Si O Si O O O O Si O Si Si Si O Si O O O Si O Si Si O Si Si O O Si O O Si O Si O O O O O O O Si Si O O O O Si O O O O O O Si O O Si O O O O Hf O Hf Hf Hf Hf O O O O O O O Hf O O O O O O Hf O Hf Hf O O O O O O Hf O O O O Hf O Hf O O O Hf O Hf O O O O Hf O O O O O Hf Hf Hf O O Hf Hf O O Hf O Hf Hf Hf Sn Sr O O Sn O O O Sr O O O Sn Sr O O Sn O O Sr", "tags": "11101000101010011001111111101001000111111101001000110011101000000100001011211122222121222121112122121111212211212121222222112212221211111211211211111111111111111111", "positions_angstrom": [[5.069, 0.17, 10.638], [2.211, 7.91, 9.884], [4.17, 3.773, 12.153], [7.817, 4.798, 7.892], [0.587, 4.137, 11.812], [1.522, 1.25, 6.142], [5.402, 3.393, 7.636], [4.64, 0.647, 6.273], [7.816, 7.732, 12.236], [2.52, 8.545, 5.322], [4.178, 4.674, 9.685], [1.077, 5.396, 6.622], [4.272, 0.707, 9.327], [9.558, 6.74, 7.854], [8.636, 4.002, 6.736], [9.378, 0.959, 9.052], [0.935, 8.249, 10.854], [3.071, 0.876, 6.028], [10.462, 2.067, 8.495], [1.352, 9.018, 12.194], [0.495, 6.735, 11.331], [7.647, 6.444, 9.974], [1.579, 9.819, 14.692], [10.185, 5.319, 11.178], [9.939, 1.308, 11.556], [4.823, 5.234, 16.269], [2.394, 9.214, 13.39], [1.106, 8.886, 6.039], [6.171, 3.078, 10.748], [4.436, 5.568, 5.64], [0.708, 10.421, 5.579], [0.765, 2.595, 9.833], [4.964, 9.688, 5.639], [10.241, 6.297, 6.434], [1.336, 2.779, 5.536], [7.648, 9.326, 12.448], [4.584, 3.39, 10.613], [8.039, 10.11, 11.051], [5.025, 0.162, 12.266], [9.434, 0.156, 10.466], [1.54, 2.033, 12.733], [9.787, 5.019, 9.657], [2.011, 4.146, 6.168], [10.356, 9.292, 10.238], [1.316, 8.785, 7.666], [4.153, 4.334, 8.12], [3.812, 2.194, 9.807], [5.995, 3.208, 6.111], [0.04, 7.7, 5.656], [4.352, 5.691, 7.261], [6.32, 5.483, 12.307], [3.527, 5.632, 15.361], [7.597, 3.036, 6.005], [9.241, 5.176, 5.767], [2.988, 10.242, 9.169], [0.694, 2.453, 11.472], [7.556, 6.267, 11.641], [9.753, 3.099, 7.477], [8.451, 9.863, 13.708], [5.626, 4.54, 5.246], [3.855, 8.33, 7.56], [4.02, 8.399, 5.931], [4.667, 7.1, 5.195], [5.421, 1.825, 5.507], [1.115, 1.322, 7.687], [3.559, 10.253, 12.915], [2.792, 3.655, 7.522], [5.012, 0.698, 7.857], [2.661, 8.774, 8.583], [3.067, 4.83, 5.126], [5.38, 1.528, 13.067], [8.626, 5.834, 8.822], [0.764, 0.324, 18.265], [5.769, 3.036, 20.011], [2.274, 2.063, 23.872], [5.557, 4.032, 15.49], [4.032, 9.412, 19.751], [5.786, 8.359, 20.007], [7.524, 8.46, 23.445], [2.272, 5.874, 22.35], [0.524, 8.462, 23.448], [0.524, 3.21, 23.447], [7.524, 6.987, 22.057], [9.347, 0.362, 20.171], [0.523, 9.712, 21.863], [7.616, 0.528, 18.283], [0.524, 1.739, 22.058], [5.775, 7.315, 23.871], [0.524, 4.462, 21.865], [5.859, 6.926, 18.549], [9.272, 9.754, 23.819], [2.222, 8.366, 20.005], [2.445, 5.623, 20.027], [2.039, 7.661, 16.453], [9.273, 2.063, 23.871], [0.76, 2.806, 18.097], [4.024, 8.46, 23.448], [7.523, 1.738, 22.057], [5.718, 1.589, 18.457], [5.773, 5.874, 22.349], [9.183, 3.045, 19.457], [2.288, 3.115, 20.114], [5.711, 5.62, 20.16], [9.255, 5.522, 20.196], [2.273, 7.314, 23.874], [0.472, 8.257, 18.23], [5.772, 0.625, 22.347], [9.273, 7.313, 23.873], [5.751, 0.349, 20.157], [5.605, 6.716, 16.289], [4.021, 4.46, 21.866], [0.448, 9.55, 19.826], [7.523, 9.711, 21.862], [2.108, 7.009, 18.54], [4.021, 9.71, 21.864], [7.401, 8.25, 18.109], [2.271, 9.755, 23.822], [2.273, 0.625, 22.348], [0.524, 6.988, 22.058], [9.274, 0.626, 22.346], [5.773, 2.064, 23.872], [5.773, 4.506, 23.824], [4.002, 7.838, 18.244], [0.459, 5.698, 18.279], [7.523, 3.21, 23.448], [4.024, 1.738, 22.058], [7.556, 5.706, 18.252], [4.023, 6.987, 22.061], [7.521, 4.461, 21.864], [2.27, 4.505, 23.824], [7.52, 4.221, 19.663], [9.274, 5.874, 22.349], [7.548, 9.58, 19.733], [3.947, 0.254, 18.229], [4.792, 9.391, 15.552], [2.327, 1.644, 18.745], [4.074, 4.166, 19.718], [9.273, 4.504, 23.821], [2.3, 0.35, 20.295], [9.549, 1.488, 17.998], [5.774, 9.756, 23.821], [0.441, 4.2, 19.645], [9.198, 6.953, 18.352], [4.024, 3.21, 23.449], [6.213, 3.456, 12.717], [3.988, 1.048, 15.174], [6.953, 3.204, 17.901], [6.035, 1.31, 16.311], [0.372, 8.837, 16.215], [3.025, 7.749, 13.722], [6.045, 9.491, 12.685], [9.091, 2.427, 16.266], [2.626, 5.326, 13.07], [9.69, 10.418, 16.324], [3.95, 2.736, 18.144], [4.474, 5.214, 17.883], [3.853, 7.734, 15.618], [7.301, 9.435, 15.921], [9.392, 7.509, 16.352], [9.205, 8.318, 19.912], [7.196, 2.886, 15.924], [8.859, 5.379, 12.075], [7.661, 3.026, 13.96], [9.978, 1.192, 14.174]]}, "structure_after_r2SCAN": {"cell_angstrom": [10.5, 10.5, 29.0], "elements": "O O O O O Si O Si O O O O Si O Si O Si O Si O O O O Si O Si Si Si O Si O O O Si O Si Si O Si Si O O Si O O Si O Si O O O O O O O Si Si O O O O Si O O O O O O Si O O Si O O O O Hf O Hf Hf Hf Hf O O O O O O O Hf O O O O O O Hf O Hf Hf O O O O O O Hf O O O O Hf O Hf O O O Hf O Hf O O O O Hf O O O O O Hf Hf Hf O O Hf Hf O O Hf O Hf Hf Hf Sn Sr O O Sn O O O Sr O O O Sn Sr O O Sn O O Sr", "tags": "11101000101010011001111111101001000111111101001000110011101000000100001011211122222121222121112122121111212211212121222222112212221211111211211211111111111111111111", "positions_angstrom": [[5.249, 0.085, 10.509], [2.287, 7.843, 9.858], [4.309, 3.696, 12.166], [7.817, 4.798, 7.892], [0.586, 4.074, 11.774], [1.522, 1.25, 6.142], [5.402, 3.393, 7.636], [4.64, 0.647, 6.273], [7.946, 7.635, 12.232], [2.52, 8.545, 5.322], [4.229, 4.621, 9.693], [1.077, 5.396, 6.622], [4.316, 0.676, 9.325], [9.558, 6.74, 7.854], [8.636, 4.002, 6.736], [9.433, 0.922, 9.036], [1.055, 8.158, 10.878], [3.071, 0.876, 6.028], [10.462, 2.067, 8.495], [1.541, 8.859, 12.248], [0.529, 6.676, 11.314], [7.641, 6.39, 9.996], [2.198, 9.514, 14.662], [10.207, 5.272, 11.148], [10.144, 1.2, 11.507], [5.3, 4.69, 15.922], [2.796, 8.912, 13.254], [1.106, 8.886, 6.039], [6.308, 3.09, 10.772], [4.436, 5.568, 5.64], [0.708, 10.421, 5.579], [0.794, 2.637, 9.773], [4.964, 9.688, 5.639], [10.241, 6.297, 6.434], [1.336, 2.779, 5.536], [7.86, 9.243, 12.313], [4.719, 3.357, 10.624], [8.177, 10.001, 10.902], [5.252, 0.087, 12.124], [9.582, 0.089, 10.415], [1.796, 2.073, 12.552], [9.801, 5.009, 9.625], [2.011, 4.146, 6.168], [10.538, 9.256, 10.264], [1.316, 8.785, 7.666], [4.153, 4.334, 8.12], [3.908, 2.145, 9.868], [5.995, 3.208, 6.111], [0.04, 7.7, 5.656], [4.352, 5.691, 7.261], [6.4, 5.426, 12.428], [4.039, 5.195, 15.024], [7.597, 3.036, 6.005], [9.241, 5.176, 5.767], [3.006, 10.227, 9.205], [0.79, 2.436, 11.392], [7.596, 6.179, 11.663], [9.753, 3.099, 7.477], [8.795, 9.751, 13.485], [5.626, 4.54, 5.246], [3.855, 8.33, 7.56], [4.02, 8.399, 5.931], [4.667, 7.1, 5.195], [5.421, 1.825, 5.507], [1.115, 1.322, 7.687], [3.827, 10.048, 12.747], [2.792, 3.655, 7.522], [5.012, 0.698, 7.857], [2.661, 8.774, 8.583], [3.067, 4.83, 5.126], [5.542, 1.426, 12.977], [8.626, 5.834, 8.822], [1.592, -0.498, 17.725], [6.464, 2.392, 19.67], [3.01, 1.418, 23.488], [5.92, 3.426, 15.122], [4.784, 8.769, 19.384], [6.547, 7.711, 19.649], [8.259, 7.816, 23.062], [3.008, 5.23, 21.966], [1.259, 7.817, 23.064], [1.26, 2.566, 23.064], [8.26, 6.343, 21.674], [10.157, -0.254, 19.713], [1.258, 9.068, 21.479], [8.282, -0.045, 17.971], [1.26, 1.094, 21.674], [6.51, 6.671, 23.488], [1.26, 3.817, 21.481], [6.589, 6.313, 18.156], [10.007, 9.11, 23.435], [3.006, 7.703, 19.67], [3.164, 4.981, 19.723], [2.783, 7.244, 16.2], [10.008, 1.418, 23.487], [1.431, 2.054, 17.742], [4.76, 7.816, 23.065], [8.258, 1.093, 21.673], [6.421, 0.978, 18.121], [6.508, 5.229, 21.966], [9.834, 2.439, 19.033], [2.977, 2.469, 19.724], [6.418, 4.977, 19.734], [9.994, 4.89, 19.808], [3.009, 6.669, 23.49], [1.233, 7.48, 18.013], [6.508, -0.02, 21.963], [10.009, 6.669, 23.489], [6.462, -0.299, 19.8], [6.222, 6.068, 15.939], [4.757, 3.816, 21.482], [1.217, 8.866, 19.473], [8.258, 9.067, 21.478], [2.914, 6.325, 18.202], [4.757, 9.066, 21.48], [8.123, 7.633, 17.728], [3.006, 9.111, 23.438], [3.008, -0.019, 21.964], [1.259, 6.344, 21.675], [10.009, -0.019, 21.962], [6.509, 1.42, 23.488], [6.508, 3.861, 23.44], [4.765, 7.262, 17.908], [1.234, 4.98, 17.875], [8.259, 2.565, 23.064], [4.759, 1.094, 21.675], [8.293, 5.1, 17.863], [4.759, 6.342, 21.678], [8.257, 3.816, 21.481], [3.006, 3.86, 23.441], [8.204, 3.62, 19.278], [10.009, 5.23, 21.965], [8.265, 8.94, 19.359], [4.691, -0.361, 17.864], [5.48, 8.831, 15.219], [3.039, 0.986, 18.375], [4.756, 3.525, 19.355], [10.008, 3.859, 23.437], [2.991, -0.3, 19.904], [10.227, 0.817, 17.617], [6.509, 9.111, 23.437], [1.121, 3.543, 19.261], [9.94, 6.322, 17.972], [4.759, 2.565, 23.065], [6.334, 3.373, 12.79], [4.564, 0.51, 15.153], [7.477, 2.724, 17.51], [6.726, 0.74, 15.991], [1.135, 8.444, 16.142], [3.413, 7.424, 13.428], [6.289, 9.462, 12.583], [9.664, 1.877, 15.964], [2.566, 4.898, 13.106], [10.239, 9.857, 16.07], [4.627, 2.108, 17.768], [4.898, 4.663, 17.523], [4.498, 7.223, 15.192], [7.95, 8.902, 15.612], [10.226, 7.011, 16.048], [9.909, 7.696, 19.543], [7.782, 2.375, 15.565], [8.897, 5.286, 12.053], [8.045, 2.826, 13.654], [10.632, 0.682, 13.96]]}, "run_times": ["melt and quench of 2 cells with the learned potential PET-MAD, 64 runs (164 atoms): 2,154 to 6,388 s each on 4 vCPUs (AMD EPYC, Intel Xeon).", "r²SCAN relaxation, 127 runs (164 atoms): 113 to 1,072 s each on 16 vCPUs (AMD EPYC, Intel Xeon).", "HSE06 single point, 3 runs (164 atoms): 432 to 1,224 s each on 16 vCPUs (AMD EPYC, Intel Xeon)."]}